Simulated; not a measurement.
{"formula": "Ba2ZrTaS6", "space_group": "P2_1/c", "property": "plasma frequency and Fermi velocity", "method": {"name": "r²SCAN", "program": "The DFT code and BoltzTraP2 26.3.1", "known_error": "In our tests on 28 metals, its plasma frequencies missed the measured ones by 13% in the median and were mostly too high, most of all in the magnets Fe and FeSn, at 1.7 and 2.6 times the measured."}, "notes": ["BoltzTraP2 interpolated the bands from 336 irreducible k-points. The sums over the Fermi surface are at 300 K, without spin–orbit coupling. The plasma frequency is Drude's, unscreened. All electrons are taken to have one mean free path λ, which isn't calculated. Correlations that make electrons heavier are left out."], "structure": {"cell": {"a": 6.974, "b": 6.978, "c": 12.076, "beta": 125.22}, "sites": [["Ba", "4e", 0.2558, 0.0298, 0.7501], ["Zr", "2a", 0, 0, 0], ["Ta", "2d", 0.5, 0, 0.5], ["S", "4e", 0.2081, 0.0009, 0.2549], ["S", "4e", 0.252, 0.7176, 0.0245], ["S", "4e", 0.3069, 0.2269, 0.0241]], "relaxed_in": "r²SCAN", "starting_structure": "a calculated one from the Open Quantum Materials Database"}, "values": {"plasma_frequency_eV": 3.12, "rms_fermi_velocity_1e5_m_per_s": 6.3, "resistivity_times_mean_free_path_1e-16_ohm_m2": 31.8, "lowest_plasma_frequency_eV": 3.08, "highest_plasma_frequency_eV": 3.17, "resistivity_times_mean_free_path_along_best_axis_1e-16_ohm_m2": 31.3, "resistivity_times_mean_free_path_along_worst_axis_1e-16_ohm_m2": 32.9}, "ground_state": {"method": "r²SCAN", "program": "dft", "energy_above_hull_meV_per_atom": 38, "magnetic_order": "none"}, "notes_on_the_results": {"notes": ["The plasma frequency is 3.17 eV along b, 3.12 at 14° from the normal to the ab plane and 3.08 at 14° from a, with a root mean square of 3.12. On their own k-mesh, these sums have 0.23 states per eV and atom at the Fermi level.", "The resistivity times λ is 31.3 × 10⁻¹⁶ Ω m² along b, 31.4 at 8° from the normal to the ab plane and 32.9 at 8° from a, with a harmonic mean of 31.8."]}, "run_times": {"this_property": ["r²SCAN single point with band energies, 5 runs (20 atoms, 96 k-points): from 31 s (bands at 124 k-points) to 45 s (bands at 48 k-points) on 16 vCPUs, summing to 3.1 min.", "BoltzTraP2, band interpolation and Boltzmann transport, 3 runs (20 atoms, 4 bands): from 2 s (48 irreducible k-points) to 3 s (336 irreducible k-points) on 4 vCPUs (Intel Xeon), summing to 7 s.", "Together these used 50 vCPU-minutes."]}}